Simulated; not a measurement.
{"guest": "Pd", "face": "Co(0001)", "about": "Pd in place of Co, from the face inwards. That bears on whether it gathers at the face of a growing film of Co, or is buried in it.", "method": "Plane-wave PAW DFT in VASP 6.6.1, with its usual datasets at 450 eV. rev-vdW-DF2 made the structures, from the proposals of the learned potential PET-MAD. RPBE, BEEF-vdW and r²SCAN+rVV10 are single points on those, with all lengths scaled to each one's own lattice. The face is an ideal one, in a small cell with no other defect, and energies are electronic unless they say otherwise. The slab is Co54, 10.0 Å thick with its lowest 18 atoms held, in a cell of 0.48 nm² by 23.5 Å. Its k-mesh is 3×3 for structures and 5×5 for energies, which are extrapolated from a Gaussian smearing of 0.2 eV, and have a dipole correction. The slab is a ferromagnet in every run, and rev-vdW-DF2's nonlocal term has its form for spin. Against rev-vdW-DF2's, lengths are +1.7% in RPBE, +1.2% in BEEF-vdW, -0.2% in r²SCAN+rVV10. The guest is counted from solid Pd, and the atom that it replaces from ferromagnetic solid Co.", "search": "One Co atom was replaced in each of 3 of its planes. At each site, PET-MAD relaxed 32 starts up to 1.5 Å off the site, and DFT the lowest one or two that stayed within 2.4 Å of it and left the other atoms on theirs. Any structure in which whole planes of the film had slid was set aside, even if lower, since these values are for the unfaulted film. The guest may be lower between the atoms, on top of the face, or where a neighbour has filled the site, none of which is sought here, and nor is any barrier.", "known_errors": ["Our check against measurements, mostly quoted ones, had only lone atoms in pure metals, with no halogen and only two on a lattice site. It added the interstitials' zero-point energies. For the deepest H's energy against the enthalpy of solution in the bulk, in 14 cases (H), rev-vdW-DF2 was off by a mean 0.11 eV (24% of their mean size), and by 21% in the changes between them, which met our mark. The first figure is 42% in RPBE, 52% in BEEF-vdW and 23% in r²SCAN+rVV10. For the face's state against the deepest, beside the enthalpy of segregation, in 15 cases (C, S, Si and H), rev-vdW-DF2 was off by a mean 0.29 eV (23% of their mean size), and by 56% in the changes between them, which missed our mark. The first figure is 25% in RPBE, 25% in BEEF-vdW and 30% in r²SCAN+rVV10. Those on a lattice site were off by 0.70 eV (50%) and 0.75 eV (79%), against measurements that we had marked beforehand as weak.", "In random samples, the differences between a case's states and tops moved by a mean 0.01 eV (1% of their mean size) and at most 0.10 eV, in 174 cases, with two more k-points each way in rev-vdW-DF2. Lone atoms' formation energies then moved by a mean 0.01 eV (1% of their mean size) and at most 0.14 eV, in 171 cases. The Bader charges' grid wasn't tested.", "Our DFT code, a second code with its own datasets, differed on the energies between states and tops by a mean 0.02 eV (1% of their mean size) and at most 0.14 eV, in 122 cases, and in r²SCAN+rVV10 by a mean 0.02 eV (1% of their mean size) and at most 0.15 eV, in 122 cases. It didn't repeat the formation energies.", "On lattice sites, a larger slab moved those differences in rev-vdW-DF2 by a mean 0.11 eV (13% of their mean size) and at most 0.53 eV, in 18 cases, and the formation energies by a mean 0.09 eV (5% of their mean size) and at most 0.59 eV, in 20 cases.", "Between the atoms, a larger slab moved those differences in rev-vdW-DF2 by a mean 0.08 eV (4% of their mean size) and at most 0.37 eV, in 9 cases, and the formation energies by a mean 0.05 eV (4% of their mean size) and at most 0.20 eV, in 9 cases.", "With three times the starts, on the same potential, 1 of 119 states and 1 of 15 tops were new or over 0.05 eV lower."], "sites": [{"site_under_the_outermost_atoms_Å": 0.0, "the_guest_lies": "in the site", "formation_energy_eV": {"rev-vdW-DF2": -0.27, "RPBE": -0.3, "BEEF-vdW": -0.26, "r²SCAN+rVV10": -0.3, "range": "0.04 eV, 14% of their mean size", "signs": "agree"}, "energy_over_that_at_4.0_Å_eV": {"rev-vdW-DF2": -0.65, "RPBE": -0.63, "BEEF-vdW": -0.68, "r²SCAN+rVV10": -0.66, "range": "0.05 eV, 8% of their mean size", "signs": "agree"}, "in_rev-vdW-DF2": {"move_off_the_site_Å": 0.25, "height_over_the_clean_face's_outermost_atoms_Å": 0.25, "nearest_neighbours_Å": {"Co": [2.53, 2.53, 2.53, 2.53, 2.53, 2.53, 2.61, 2.61, 2.61]}, "bader_charge_e": -0.43, "largest_move_of_a_film_atom_Å": 0.04, "change_of_the_cell's_moment_μB": -1.2, "it_and_its_neighbours_Å": "Pd 0.00 0.00 0.25; Co -2.52 0.00 0.00; Co -1.26 -2.18 0.00; Co 1.26 -2.18 0.00; Co -1.26 2.18 0.00; Co 1.26 2.18 0.00; Co 2.52 0.00 0.00; Co 0.00 -1.43 -1.93; Co 1.24 0.72 -1.93; Co -1.24 0.72 -1.93"}}, {"site_under_the_outermost_atoms_Å": 1.9, "the_guest_lies": "in the site", "formation_energy_eV": {"rev-vdW-DF2": 0.49, "RPBE": 0.46, "BEEF-vdW": 0.55, "r²SCAN+rVV10": 0.47, "range": "0.09 eV, 18% of their mean size", "signs": "agree"}, "energy_over_that_at_4.0_Å_eV": {"rev-vdW-DF2": 0.12, "RPBE": 0.13, "BEEF-vdW": 0.13, "r²SCAN+rVV10": 0.11, "range": "0.02 eV, 16% of their mean size", "signs": "agree"}, "in_rev-vdW-DF2": {"move_off_the_site_Å": 0.01, "height_over_the_clean_face's_outermost_atoms_Å": -1.93, "nearest_neighbours_Å": {"Co": [2.5, 2.5, 2.5, 2.51, 2.51, 2.51, 2.51, 2.51, 2.51, 2.52, 2.52, 2.52]}, "bader_charge_e": -0.42, "largest_move_of_a_film_atom_Å": 0.1, "change_of_the_cell's_moment_μB": -0.9, "it_and_its_neighbours_Å": "Pd 0.00 0.00 -1.93; Co 1.27 -0.74 0.09; Co -1.27 -0.74 0.09; Co 0.00 1.47 0.09; Co -1.26 -2.17 -1.91; Co 1.26 -2.17 -1.91; Co -2.51 -0.01 -1.91; Co 2.51 -0.01 -1.91; Co 1.25 2.18 -1.91; Co -1.25 2.18 -1.91; Co -1.26 -0.73 -3.99; Co 1.26 -0.73 -3.99; Co 0.00 1.45 -3.99"}}, {"site_under_the_outermost_atoms_Å": 4.0, "the_guest_lies": "in the site", "formation_energy_eV": {"rev-vdW-DF2": 0.38, "RPBE": 0.33, "BEEF-vdW": 0.42, "r²SCAN+rVV10": 0.36, "range": "0.09 eV, 24% of their mean size", "signs": "agree"}, "in_rev-vdW-DF2": {"move_off_the_site_Å": 0.05, "height_over_the_clean_face's_outermost_atoms_Å": -3.92, "nearest_neighbours_Å": {"Co": [2.51, 2.51, 2.51, 2.51, 2.51, 2.51, 2.52, 2.52, 2.52, 2.52, 2.52, 2.52]}, "bader_charge_e": -0.44, "largest_move_of_a_film_atom_Å": 0.09, "change_of_the_cell's_moment_μB": -0.9, "it_and_its_neighbours_Å": "Pd 0.00 0.00 -3.92; Co 1.25 -2.18 -3.94; Co 2.51 0.01 -3.94; Co -1.25 -2.18 -3.94; Co 1.26 2.17 -3.94; Co -1.26 2.17 -3.94; Co -2.51 0.01 -3.94; Co 1.26 0.73 -5.97; Co 0.00 -1.45 -5.97; Co -1.26 0.73 -5.97; Co -1.26 0.73 -1.86; Co 0.00 -1.46 -1.86; Co 1.26 0.73 -1.86"}}], "run_times": ["rev-vdW-DF2 single points on a crystal at several volumes in VASP, 2 runs (1 to 2 atoms): 374 to 432 s each on 16 vCPUs (AMD EPYC).", "RPBE single points on a crystal at several volumes in VASP, 2 runs (1 to 2 atoms): 25 to 76 s each on 16 vCPUs (AMD EPYC).", "BEEF-vdW single points on a crystal at several volumes in VASP, 2 runs (1 to 2 atoms): 225 to 399 s each on 16 vCPUs (AMD EPYC, Intel Xeon).", "r²SCAN+rVV10 single points on a crystal at several volumes in VASP, 2 runs (1 to 2 atoms): 84 to 214 s each on 16 vCPUs (AMD EPYC).", "a search with the learned potential PET-MAD, 4 runs (54 atoms): 45 to 66 s each on 16 vCPUs (AMD EPYC, Intel Xeon).", "rev-vdW-DF2 relaxation of a slab in VASP, with the learned potential PET-MAD choosing the steps, 5 runs (54 atoms): 1,982 to 3,312 s each on 16 vCPUs (AMD EPYC, Intel Xeon).", "rev-vdW-DF2 single point on a slab in VASP, with Bader's charges by critic2, 4 runs (54 atoms): 1,651 to 2,080 s each on 16 vCPUs (AMD EPYC, Intel Xeon).", "RPBE, BEEF-vdW and r²SCAN+rVV10 single points on a slab in VASP, 4 runs (54 atoms): 6,795 to 9,334 s each on 16 vCPUs (AMD EPYC)."]}